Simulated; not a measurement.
{"formula": "Tl2PtBr2Cl4", "space_group": "I4/mmm", "property": "band gap", "method": {"name": "HSE06, without phonons or spin–orbit coupling, but for the values that name the coupling", "program": "dft", "known_error": "We have no test on such crystals, and in our tests on nine compounds of Pd, Pt or Ir without moments, none an oxide, fluoride or chloride, HSE06 missed the measured gap by 0.3 eV on average, either way."}, "notes": ["The change that spin–orbit coupling makes to the gap is from HSE06 made self-consistent with it.", "In our tests on five halides of Tl or Pb, HSE06's gap with the coupling was 0.4 to 1.0 eV narrower than the measured one.", "Coordinates of k are in the reciprocal axes of the conventional cell."], "values": {"band_gap_eV": 2.08, "gap_type": "indirect", "valence_top_at": "zone-boundary point k = (0.5, 0.5, 0)", "conduction_bottom_at": "zone-boundary point k = (0, 0, 1)", "least_direct_gap_eV": 2.23, "least_direct_gap_at": "zone-boundary point k = (0.5, 0.5, 0)", "band_gap_with_spin_orbit_eV": 2.07, "least_direct_gap_with_spin_orbit_eV": 2.23}, "structure": {"cell": {"a": 6.96, "c": 9.911}, "sites": [["Tl", "4d", 0, 0.5, 0.25], ["Pt", "2a", 0, 0, 0], ["Br", "4e", 0, 0, 0.2493], ["Cl", "8h", 0.2365, 0.2365, 0]], "relaxed_in": "r²SCAN+rVV10", "starting_structure": "a calculated one from the Alexandria database"}, "ground_state": {"method": "r²SCAN+rVV10", "program": "dft", "energy_above_hull_meV_per_atom": 3, "band_gap_eV": 1.34, "band_gap_with_spin_orbit_eV": 1.28, "magnetic_order": "none"}, "run_times": {"this_property": ["HSE06 single point with band energies, 2 runs (9 atoms): 8 s (16 k-points, bands at 1 k-point) and 21 s (75 k-points, bands at 4 k-points) on 16 vCPUs (Intel Xeon).", "HSE06+SOC single point with band energies (9 atoms, 16 k-points, bands at 1 k-point): 32 s on 16 vCPUs (Intel Xeon).", "Together these used 16 vCPU-minutes."]}}